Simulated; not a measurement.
{"formula": "Yb2Sn2O7", "space_group": "Fd-3m", "property": "effective masses", "method": {"name": "r²SCAN without spin–orbit coupling or phonons, as the bare bands' conductivity masses, averaged over each edge's carriers at 300 K", "program": "The DFT code and BoltzTraP2 26.3.1"}, "notes": ["The distance to the next band is the least at one k-point, among the states within 0.1 eV of the edge.", "A density-of-states mass is that of one band with both spins which would hold as many carriers.", "Spin–orbit coupling on its heavy atoms can change the masses markedly.", "The moments are held in their order, which a real crystal may have lost at 300 K. Another order, even of nearly the same energy, can halve or double a heavy mass.", "The remaining notes are on the crystal's structure and ground state.", "r²SCAN binds trivalent Yb too weakly, by about 0.6 eV for each Yb atom beyond its usual error, and divalent YbCl₂ by 0.4, in our tests against measurement. It also puts Yb's filled 4f levels too high, which narrows the gap of a compound of divalent Yb or closes it.", "Beside the open 4f shell of trivalent Ce, Eu or Yb, the gap in r²SCAN usually opens at the 4f levels, and was 4 to 8 times too narrow in our tests on five oxides.", "With spin–orbit coupling a gap in r²SCAN is usually too narrow, so it needn't be nearer the real one than the gap without.", "r²SCAN can choose the wrong magnetic order, or give one to a crystal that really has none."], "caution": "Some of these results are doubtful; see the notes after them.", "values": {"electron_mass_mₑ": 11, "electron_density_of_states_mass_mₑ": 5.7, "effective_density_of_conduction_states_at_300_K_per_cm3": 3.5e+20, "conduction_bottom_at": "Γ", "distance_to_the_next_conduction_band_of_its_spin_eV": 0.01, "distance_to_the_conduction_bottom_of_the_other_spin_eV": 2.62, "hole_mass_mₑ": 16, "hole_density_of_states_mass_mₑ": 11, "effective_density_of_valence_states_at_300_K_per_cm3": 9.1e+20, "valence_top_at": "Γ", "distance_to_the_next_valence_band_of_its_spin_eV": 0.0, "distance_to_the_valence_top_of_the_other_spin_eV": 0.16}, "structure": {"origin_choice": 2, "cell": {"a": 10.319}, "sites": [["Yb", "16c", 0, 0, 0], ["Sn", "16d", 0.5, 0.5, 0.5], ["O", "8a", 0.125, 0.125, 0.125], ["O", "48f", 0.4104, 0.125, 0.125]], "relaxed_in": "r²SCAN", "starting_structure": "a calculated one from the Materials Project"}, "ground_state": {"method": "r²SCAN", "program": "dft", "energy_above_hull_meV_per_atom": 0, "magnetic_order": "ferromagnetic", "kind_of_order_is_decided_in_this_method": false}, "notes_on_the_results": {"notes": ["Three bands of one spin meet at the valence top.", "The gap of these bands, 0.76 eV, is well under HSE06's, 4.08, so their edges may be other states than the real ones, or have other shapes.", "The remaining notes are on the crystal's structure and ground state.", "The magnetic order is undecided, since the lowest states are too close to rank with confidence.", "The gap depends on the order: in r²SCAN and on the same k-points, another state, with opposed spins and no net moment, has a gap that is 0.10 eV wider."], "on_the_method": {"known_error": "We have no test on magnets or on bands as narrow as its electrons' and holes', whose masses depend strongly on the functional, and whose real carriers often hop as small polarons."}}, "run_times": {"this_property": ["r²SCAN single point with band energies, 7 runs (22 atoms, 6×6×6 k-mesh, spin-polarised): from 30 s (bands at 16 k-points) to 85 s (bands at 160 k-points) on 16 vCPUs (AMD EPYC), summing to 7.3 min.", "BoltzTraP2, band interpolation and Boltzmann transport (22 atoms, 25 bands, 89 irreducible k-points): 9 s on 4 vCPUs (AMD EPYC).", "Together these used 1.9 vCPU-hours."]}}